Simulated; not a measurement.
{"formula": "Zr3Co8Zn", "space_group": "R3m", "property": "magnetic moments under pressure", "method": {"name": "r²SCAN, from cells of slightly less and more volume with the shape and atoms relaxed, at 0 K", "program": "dft", "known_error": "In our tests of r²SCAN on three strongly magnetic metals, the net moment's fall with pressure was within 12% of the measured one in two of them, but three times too small in YFe₂, and in 29 crystals whose d ln m/d ln V was 1 or more, another meta-GGA found no magnetic order in half, and typically differed by a factor of two in the rest."}, "notes": ["The remaining notes are on the crystal's structure and ground state.", "r²SCAN puts the magnetic metals Cr, Fe and Co too low in energy beside many of their compounds, so one that has been made can seem unstable, most of all where that element is among its competing phases.", "r²SCAN can give a metal moments that are too large, or that the real one lacks, and can choose the wrong order."], "values": {"log_moment_slope_with_log_volume": 1.62, "hydrostatic_bulk_modulus_GPa": 162}, "structure": {"cell": {"a": 4.848, "c": 23.811}, "sites": [["Zr", "3a", 0, 0, 0], ["Zr", "3a", 0, 0, 0.1283], ["Zr", "3a", 0, 0, 0.5125], ["Co", "3a", 0, 0, 0.3176], ["Co", "3a", 0, 0, 0.8174], ["Co", "9b", 0.1664, 0.8336, 0.4002], ["Co", "9b", 0.1657, 0.8343, 0.9011], ["Zn", "3a", 0, 0, 0.6336]], "relaxed_in": "r²SCAN", "starting_structure": "a calculated one from the Open Quantum Materials Database"}, "ground_state": {"method": "r²SCAN", "program": "dft", "energy_above_hull_meV_per_atom": 29, "magnetic_order": "ferromagnetic"}, "notes_on_the_results": {"notes": ["With 2% less and more volume (steps of 0.02 in ln V), and the shape and atoms relaxed, in the same magnetic order, the pressure changes by +3.37 and −3.09 GPa, which is a bulk modulus of 162 GPa. Each 1% of volume changes a by 0.33% and c by 0.34%.", "The integral of the spin density's size, which is 1.22 μB per atom, changes by −3.31% when squeezed and by +3.16% when stretched, so d ln m/d ln V is 1.62. The net moment changes by −0.246 and +0.233 μB per formula unit."]}, "run_times": {"this_property": ["r²SCAN relaxation in a fixed cell, 7 runs (12 atoms, 500 k-points, spin-polarised): from 34 s to 76 s (both of those: 3 steps) on 16 vCPUs, summing to 6.2 min."]}}